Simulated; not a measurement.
{"formula": "ZrTi2Pd4Sb4", "space_group": "I-42m", "property": "Bader charges", "method": {"name": "r²SCAN, with Bader's analysis of the density", "program": "our DFT code", "known_error": "In our tests on over 100 crystals, our DFT code's and VASP's mean charges of an element differed by 0.01 e in the median, and by about 0.3 e at most, in perchlorates, where our DFT code's match a calculation with all the electrons."}, "notes": ["Sites are numbered by element in the order of the structure's list, and are given only where an element's atoms differ by 0.05 e or more.", "A Bader charge is not an oxidation state: in a salt it's usually smaller, and in an alloy it also counts how the atoms share the space.", "Our own script averages the atoms' charges, and gives any maximum of the density on a bond between two like atoms of a non-metal or metalloid to those atoms.", "The values leave out spin–orbit coupling."], "caution": "The crystal's structure or ground state is in some doubt; see the notes after the results.", "values": {"mean_charges_e": {"Zr": 1.69, "Ti": 1.49, "Pd": -1.0, "Sb": -0.16}, "charges_of_unlike_sites_e": {"Sb1": -0.27, "Sb2": -0.06}, "mean_basin_volumes_Å3": {"Zr": 14.7, "Ti": 11.5, "Pd": 22.4, "Sb": 28.0}}, "structure": {"cell": {"a": 6.244, "c": 12.281}, "sites": [["Zr", "2a", 0, 0, 0], ["Ti", "4d", 0, 0.5, 0.25], ["Pd", "8i", 0.2415, 0.2415, 0.1325], ["Sb", "4c", 0, 0.5, 0], ["Sb", "4e", 0, 0, 0.2607]], "relaxed_in": "r²SCAN", "starting_structure": "a calculated one from the Open Quantum Materials Database"}, "ground_state": {"method": "r²SCAN", "program": "our DFT code", "energy_above_hull_meV_per_atom": 9, "magnetic_order": "none"}, "notes_on_the_results": {"notes": ["The remaining notes are on the crystal's structure and ground state.", "Without spin–orbit coupling, a narrow gap in r²SCAN of a compound of Sb, Te, Hg or Tl can be too wide as well as too narrow."]}, "run_times": {"this_property": ["Our DFT code, r²SCAN single point with Bader charges (11 atoms, 144 k-points): 34 s on 4 vCPUs (AMD EPYC)."]}}